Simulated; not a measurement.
{"formula": "ZrFe2Al5", "space_group": "Cmme", "property": "electric field gradients and quadrupole couplings", "method": {"name": "r²SCAN", "program": "dft", "known_error": "In our tests on 74 crystals, none a known magnet or with a U, 83 quadrupole couplings lay typically 10% from the measured ones, but small ones can be far off, and in four salts with nearly degenerate d orbitals Fe's Mössbauer splittings were mostly 1.6 to 3 times too large."}, "notes": ["The gradients are for atoms at rest. Vzz is the tensor's principal value of largest size. A coupling is the size of eQVzz/h, for the isotope's tabulated quadrupole moment Q (Stone, IAEA, INDC(NDS)-0833, 2021). A site's number counts its element's sites in the structure's order.", "The gradients are those of the magnetic state, whose order, uneven filling of the orbitals or slight distortion can give a site a gradient or an asymmetry that the structure's symmetry forbids. Where it makes a site's atoms differ, the largest is given. An NQR line leaves out the hyperfine field of that order, which would split it.", "The remaining notes are on the crystal's structure and ground state.", "r²SCAN puts the magnetic metals Cr, Fe and Co too low in energy beside many of their compounds, so one that has been made can seem unstable, most of all where that element is among its competing phases.", "r²SCAN can give a metal moments that are too large, or that the real one lacks, and can choose the wrong order."], "caution": "Some of these results are doubtful; see the notes after them.", "structure": {"cell": {"a": 5.579, "b": 15.22, "c": 5.618}, "sites": [["Zr", "4g", 0, 0.25, 0.2453], ["Fe", "8m", 0, 0.0073, 0.2707], ["Al", "4g", 0, 0.25, 0.7487], ["Al", "8j", 0.25, 0.1031, 0], ["Al", "8k", 0.25, 0.1125, 0.5]], "relaxed_in": "r²SCAN", "starting_structure": "a calculated one from the Alexandria database"}, "values": {"sites": {"Zr": {"Vzz_1e21_V_per_m2": -0.71, "asymmetry": 0.56, "isotope": "91Zr", "quadrupole_coupling_size_MHz": 3.01, "highest_NQR_line_MHz": 0.857}, "Fe": {"Vzz_1e21_V_per_m2": -1.26, "asymmetry": 0.3}, "Al1": {"Vzz_1e21_V_per_m2": 3.01, "asymmetry": 0.08, "Vzz_axis": "along b", "isotope": "27Al", "quadrupole_coupling_size_MHz": 10.7, "highest_NQR_line_MHz": 3.2}, "Al2": {"Vzz_1e21_V_per_m2": 1.33, "asymmetry": 0.5, "Vzz_axis": "at 87° to its shortest bond (to Fe)", "isotope": "27Al", "quadrupole_coupling_size_MHz": 4.7, "highest_NQR_line_MHz": 1.35}, "Al3": {"Vzz_1e21_V_per_m2": 1.9, "asymmetry": 0.32, "Vzz_axis": "at 88° to its shortest bond (to Fe)", "isotope": "27Al", "quadrupole_coupling_size_MHz": 6.75, "highest_NQR_line_MHz": 1.99}}}, "ground_state": {"method": "r²SCAN", "program": "dft", "energy_above_hull_meV_per_atom": 67, "magnetic_order": "antiferromagnetic", "kind_of_order_is_decided_in_this_method": false}, "notes_on_the_results": {"notes": ["By Löwdin's projections, Al1's p orbital along the axis of Vzz holds 0.60 electrons, and the two across it 0.76 each on average; Al2's p orbital along the axis of Vzz holds 0.73 electrons, and the two across it 0.81 each on average; Al3's p orbital along the axis of Vzz holds 0.71 electrons, and the two across it 0.83 each on average. These counts move charge from anions to cations, so they compare only between sites with like neighbours, and to about 0.03 electron. In our tests an imbalance of under 0.2 electron followed the gradient poorly.", "At Zr and Fe, a coarser mesh of k-points may change the gradient by up to a quarter, or by 0.04 × 10²¹ V/m² where it is small.", "The remaining notes are on the crystal's structure and ground state.", "The crystal's relaxation began in space group I4/mmm with 8 atoms in the primitive cell, and didn't keep that symmetry.", "The magnetic order is undecided, since the lowest states are too close to rank with confidence.", "Against the structure on which the magnetic orders were first compared, the lowest one's relaxation shifts atoms by up to 0.12 Å."]}, "run_times": {"this_property": ["r²SCAN single point with electric field gradients, 2 runs (32 atoms, spin-polarised): 31 s (120 k-points) and 52 s (240 k-points) on 16 vCPUs (AMD EPYC).", "r²SCAN single point (32 atoms, 288 k-points, spin-polarised): 82 s on 16 vCPUs (AMD EPYC).", "Together these used 44 vCPU-minutes."]}}